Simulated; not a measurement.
{"formula": "Ti7Br16", "space_group": "P2_1/c", "property": "effective masses", "method": {"name": "r²SCAN+U+rVV10 without spin–orbit coupling or phonons, as the bare bands' conductivity masses, averaged over each edge's carriers at 300 K", "program": "The DFT code and BoltzTraP2 26.3.1"}, "notes": ["A carrier's mass is the harmonic mean over directions.", "The distance to the next band is the least at one k-point, among the states within 0.1 eV of the edge.", "A density-of-states mass is that of one band with both spins which would hold as many carriers.", "Spin–orbit coupling splits a degenerate valence top, and can make the holes' density-of-states mass lighter.", "The moments are held in their order, which a real crystal may have lost at 300 K. Another order, even of nearly the same energy, can halve or double a heavy mass.", "Values are capped at 50 mₑ. A heavier mass is only rough, and the interpolation's noise can make it far too light.", "The calculated cell is nearly 4 copies of a smaller one. That folds the bands, so the next band can be the same one, brought from another wavevector.", "These masses can depend strongly on the U, and with the same U two codes differed by a quarter in one of our tests. Real carriers in such a crystal may hop as small polarons, which are left out.", "The remaining notes are on the crystal's structure and ground state.", "In our tests on five chlorides and bromides, the gap in r²SCAN with a U was up to 1.5 eV too narrow.", "r²SCAN+U+rVV10 can choose the wrong magnetic order, or give one to a crystal that really has none.", "With a U, an order of the d orbitals can distort a crystal far more than it really does."], "caution": "Some of these results are doubtful; see the notes after them.", "structure": {"cell": {"a": 7.655, "b": 10.74, "c": 16.974, "beta": 115.61}, "sites": [["Ti", "2a", 0, 0, 0], ["Ti", "4e", 0.1357, 0.2406, 0.3723], ["Ti", "4e", 0.2498, 0.0083, 0.2596], ["Ti", "4e", 0.3767, 0.7454, 0.1255], ["Br", "4e", 0.0009, 0.2492, 0.4957], ["Br", "4e", 0.1156, 0.0041, 0.8695], ["Br", "4e", 0.121, 0.0015, 0.3749], ["Br", "4e", 0.2386, 0.7444, 0.7506], ["Br", "4e", 0.2493, 0.2486, 0.7462], ["Br", "4e", 0.364, 0.5005, 0.6302], ["Br", "4e", 0.3906, 0.5009, 0.1308], ["Br", "4e", 0.4867, 0.2387, 0.9922]], "relaxed_in": "r²SCAN+U+rVV10 (U = 1.4 eV on Ti)", "starting_structure": "a measured one from the Crystallography Open Database"}, "values": {"electron_mass_mₑ": 33, "electron_masses_by_direction_mₑ": {"along b": 25, "at 7° from a": 32, "at 7° from the normal to the ab plane": "over 50"}, "electron_density_of_states_mass_mₑ": 8.2, "effective_density_of_conduction_states_at_300_K_per_cm3": 5.9e+20, "distance_to_the_next_conduction_band_of_its_spin_eV": 0.0, "distance_to_the_conduction_bottom_of_the_other_spin_eV": 1.16, "hole_mass_mₑ": 7.8, "hole_masses_by_direction_mₑ": {"along a": 3.2, "along b": 19, "normal to the ab plane": 41}, "hole_density_of_states_mass_mₑ": 8.7, "effective_density_of_valence_states_at_300_K_per_cm3": 6.4e+20, "distance_to_the_next_valence_band_of_its_spin_eV": 0.0, "distance_to_the_valence_top_of_the_other_spin_eV": 0.2}, "ground_state": {"method": "r²SCAN+U+rVV10", "program": "dft", "energy_above_hull_meV_per_atom": 13, "magnetic_order": "ferrimagnetic", "kind_of_order_is_decided_in_this_method": false}, "notes_on_the_results": {"notes": ["Electrons: 25.4 mₑ along b, 32.1 at 7° from a and 52 at 7° from the normal to the ab plane, with a harmonic mean of 33.4. Their density-of-states mass, that of one band with both spins which would hold as many carriers as all their valleys do, is 8.18 mₑ. At the edge's own wavevector, the next band of its spin lies 0.04 eV higher. Among the states within 0.1 eV of the edge, that vertical distance falls to zero. The other spin's edge lies about 1.16 eV higher.", "Two bands of one spin meet at the valence top, to within 5 meV.", "The gap of these bands, 0.44 eV, is well under HSE06's, 1.05, but HSE06 can overstate the gaps of such compounds, so either may be the nearer.", "The real crystal may be a metal, without these band edges.", "The interpolation failed our checks on a uniform k-mesh of 48 points, so these masses are from one of 120, with any finer points near the band edges.", "The remaining notes are on the crystal's structure and ground state.", "Its volume ends 7% larger than in the measured structure from which it began, which is beyond the usual error.", "The crystal's relaxation began in space group Pnnm with 46 atoms in the primitive cell, and didn't keep that symmetry.", "The magnetic order is undecided, since the lowest states are too close to rank with confidence.", "The gap depends on the order: in r²SCAN+U+rVV10 and on the same k-points, another state, with opposed spins and no net moment, has a gap that is 0.07 eV wider."], "on_the_method": {"known_error": "We have no test on magnets or on bands as narrow as its electrons' and holes', whose masses depend strongly on the functional and the U, and whose real carriers often hop as small polarons."}}, "run_times": {"this_property": ["r²SCAN+U+rVV10 single point with band energies, 20 runs (46 atoms, 32 k-points, spin-polarised): from 47 s (bands at 1 k-point) to 6.2 min (bands at 160 k-points) on 16 vCPUs (AMD EPYC), summing to 77 min.", "BoltzTraP2, band interpolation and Boltzmann transport, 2 runs (46 atoms, 18 bands): 4 s (248 irreducible k-points) and 8 s (1,036 irreducible k-points) on 4 vCPUs (AMD EPYC).", "Together these used 21 vCPU-hours."]}}